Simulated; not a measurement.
{"formula": "Li4Ca(BO3)2", "space_group": "Pnnm", "property": "lattice thermal conductivity", "of": {"temperature_K": 600}, "method": {"name": "the phonons' Boltzmann equation with three-phonon, four-phonon and isotope scattering, and wave-like tunnelling between branches, on forces from r²SCAN", "program": "The DFT code, phono3py 4.13 and FourPhonon 1.3, with our own scripts for the force constants", "known_error": "In our tests near 300 K, some in PBEsol, crystals that were too anharmonic for this method or had imaginary modes came out at 0.3 to 4 times the measured value."}, "notes": ["The crystal is taken as perfectly ordered, and any mixing of its elements on one kind of site, as in a solid solution, would usually lower the conductivity, and greatly if their masses differ widely.", "An element's sites are numbered in the order in which the structure lists them.", "Wavevectors q are in the reciprocal axes of the conventional cell.", "The remaining notes are on the crystal's structure and ground state.", "The gap in r²SCAN is typically 20 to 30% too narrow, by our tests."], "caution": "Some of these results are doubtful; see the notes after them.", "values": {"conductivity_W_per_m_K": null}, "structure": {"cell": {"a": 8.055, "b": 9.211, "c": 3.464}, "sites": [["Li", "4g", 0.169, 0.4523, 0], ["Li", "4g", 0.4854, 0.8019, 0], ["Ca", "2a", 0, 0, 0], ["B", "4g", 0.2274, 0.7098, 0], ["O", "4g", 0.0711, 0.6499, 0], ["O", "4g", 0.2526, 0.8584, 0], ["O", "4g", 0.3647, 0.6188, 0]], "relaxed_in": "r²SCAN", "starting_structure": "a calculated one from the Materials Project"}, "ground_state": {"method": "r²SCAN", "program": "dft", "energy_above_hull_meV_per_atom": 0, "magnetic_order": "none"}, "notes_on_the_results": {"notes": ["The conductivity isn't settled, since at 600 K the calculated widths of its phonons are on average 9.6% of their frequencies, and we trust this perturbation theory only up to 8%. Without four-phonon scattering, whose calculated rates are unsure once they are so high, the mean width would be 5.7%. The fitted force constants give no imaginary phonon.", "The solution itself came to 2.43 W/(m K), as a mean over directions. That and the figures below may be far off, and count as no values. In our tests, crystals that were too anharmonic mostly came out at 0.4 to 0.9 times their measured conductivities, but CuI at 4 times. The force constants were fitted to the forces in 54 randomly displaced supercells, with Born charges found by perturbation theory with r²SCAN.", "By direction, the solution came to 2.26 W/(m K) along a, 2.28 along b and 2.76 along c.", "The heat capacity is 3.61 MJ/(m³ K). In displacements as large as classical thermal motion's, the cubic forces are 21% of the harmonic ones. The strongest bonds set that figure, which says little of a loosely held atom. Over all the modes, most of which carry little heat, the phonons' widths are on average 9.6% of their frequencies, and would be 5.7% without four-phonon scattering. Four-phonon collisions make 23% of the scattering of those that carry the heat.", "Half of the heat is carried by phonons below 63 cm⁻¹, and nine tenths below 246, in a spectrum that reaches 1392 and whose widest gap runs from 935 to 1211. Half is carried by free paths of over 13 nm, in modes that hold 0.31% of the heat capacity. Half is carried by phonons that are faster than 3.5 km/s, and half by those that live longer than 2.9 ps. These medians follow whichever modes still carry the heat, so more scattering can raise them.", "By frequency, in steps of 50 cm⁻¹ from zero, the shares of the heat are 31, 38, 12, 6, 3, 2, 1, 1, 0 and 0%, with 5% above 500. By branch, counted from the lowest at each wavevector, the first 6 carry 38, 16, 18, 2, 3 and 2%, and the other 72 together 22%.", "These are the 8 modes with the largest shares of the heat on this mesh of 275 wavevectors, each with its number of equivalent wavevectors, its frequency, speed and lifetime, and their joint share: branch 1 at q = (0, 1/5, 0), ×2, 25 cm⁻¹, 3.5 km/s, 48 ps, 6.6%; branch 3 at q = (0, 0, 1/11), ×2, 60 cm⁻¹, 6.7 km/s, 8.1 ps, 5.4%; branch 1 at q = (0, 0, 1/11), ×2, 30 cm⁻¹, 3.5 km/s, 29 ps, 5.1%; branch 1 at q = (1/5, 0, 0), ×2, 31 cm⁻¹, 3.8 km/s, 26 ps, 5.0%; branch 1 at q = (1/5, 1/5, 0), ×4, 40 cm⁻¹, 3.6 km/s, 16 ps, 4.5%; branch 2 at q = (0, 0, 1/11), ×2, 34 cm⁻¹, 4.0 km/s, 19 ps, 4.4%; branch 3 at q = (0, 1/5, 1/11), ×4, 78 cm⁻¹, 6.7 km/s, 2.8 ps, 2.9%; branch 1 at q = (0, 1/5, 1/11), ×4, 42 cm⁻¹, 3.5 km/s, 9.8 ps, 2.9%. The modes nearest Γ also stand for the longer waves that the mesh misses, so their shares, and those of the lowest frequencies, depend on the mesh. The four-phonon rates are sampled at random, so the lifetime and share of a mode that is scattered mostly that way can be far off.", "It would be 24% higher without four-phonon scattering, 3% higher with one isotope of each element, and the same by relaxation times, which treat every collision as resisting the flow. Tunnelling between modes gives 33% of it, or 0.79 W/(m K), which is left out of the shares of the heat above. Our own correction for the longest sound waves, which phono3py's mesh samples poorly, gives 13% of the conductivity. In grains of 100 nm, whose walls scatter every phonon, it is 2.05 W/(m K), or 84% as much. That includes 0.79 W/(m K) of tunnelling, which was calculated again with the walls' scattering added to the modes' widths. Of the heat in those grains, tunnelling aside, half is carried below 78 cm⁻¹ and nine tenths below 294, and the lowest three branches carry 63%. With tunnelling, the conductivity within such a grain is 2.00 W/(m K) along a, 1.87 along b and 2.27 along c. Tunnelling isn't calculated again for the mean values without four-phonon scattering and with one isotope of each element, but is held at 0.79 W/(m K).", "By the fitted force constants, the lowest optical mode at Γ is 94 cm⁻¹, with 45% of its kinetic energy on Ca, 31% on O (16% on O1 and 15% on O2) and 22% on Li (19% on Li1); and the lowest mode of the waves that double the cell, at q = (0, 1/2, 0), is 62 cm⁻¹, moving the atoms mostly along c, with 54% of its kinetic energy on O (20% on O2 and 18% on O3), 23% on Ca and 14% on Li. A mode can be low because its atoms are heavy, so these shares needn't show which atom is held most loosely.", "At 600 K its phonons are strongly damped. Heat then also shifts their frequencies, which is left out, and can change the value by a third or more.", "A separate calculation of its harmonic spectrum, by frozen waves, found no imaginary mode at its own wavevectors."]}, "run_times": {"this_property": ["Drawing of randomly displaced supercells: 3 s on 4 vCPUs (AMD EPYC).", "r²SCAN single point, 58 runs: from 8 s (78 atoms, 2×2×2 k-mesh) to 24 s (130 atoms, 8 k-points) on 16 vCPUs (AMD EPYC), summing to 12 min.", "r²SCAN DFPT permittivity and Born charges with their ground state (26 atoms, 40 k-points, further k-points of its own for the field's response): 11 s on 16 vCPUs (AMD EPYC).", "phono3py and FourPhonon, phonon Boltzmann transport with three-phonon scattering and randomly sampled four-phonon processes, after a fit of force constants to given forces (26 atoms, 275 three-phonon q-points): 5.5 min on 16 vCPUs (AMD EPYC).", "Together these used 4.8 vCPU-hours."]}}